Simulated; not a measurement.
{"formula": "Cu3Ta7O19", "space_group": "P6_3/m", "property": "vacancy", "of": {"defect": "O vacancy", "site": ["O", "4e", 0, 0, 0.1623], "charge": 0}, "method": {"name": "r²SCAN supercell, relaxed in a fixed cell", "program": "dft", "known_error": "In 25 pure metals the vacancy's energy was 0.3 eV from the measured one on average and up to 1.1 eV off, and O's in twelve oxides 0.8 eV and up to 1.9; no alloy or metallic compound was checked, and of magnetic compounds only two oxides, whose O vacancies were 0.3 and 0.9 eV too high."}, "notes": ["It is in a supercell of 174 atoms that repeats every 10.8 Å.", "In the compound the chemical potential of O is at most its element's, and wherever it is lower, the vacancy costs less by as much.", "Only the neutral defect was calculated, though in a crystal with a gap a charged one may cost less.", "An element's sites are numbered in the order in which the structure lists them.", "The values leave out spin–orbit coupling.", "The remaining notes are on the crystal's structure and ground state.", "r²SCAN binds monovalent Cu in oxides too weakly against divalent Cu and the metal, by about 0.1 eV for each Cu atom in our test against measurement. So it makes Cu₂O unstable against CuO and Cu, though the real one is stable.", "r²SCAN puts Cu's and Ag's filled d levels too high, so such a compound's gap is typically 0.8 to 1.5 eV too narrow, and can close."], "structure": {"cell": {"a": 6.229, "c": 20.213}, "sites": [["Cu", "6g", 0.5, 0, 0], ["Ta", "2b", 0, 0, 0], ["Ta", "12i", 0.0295, 0.3354, 0.1566], ["O", "4e", 0, 0, 0.1623], ["O", "4f", "1/3", "2/3", 0.1376], ["O", "6h", 0.0749, 0.362, 0.25], ["O", "12i", 0.029, 0.2773, 0.0563], ["O", "12i", 0.0855, 0.4196, 0.6543]], "relaxed_in": "r²SCAN", "starting_structure": "a calculated one from the Materials Project"}, "values": {"formation_energy_with_its_atom_put_in_its_element_eV": 4.6, "the_same_with_no_atom_moved_eV": 5.61, "element_as": "O₂ molecules", "change_of_net_moment_muB": 0.0}, "ground_state": {"method": "r²SCAN", "program": "dft", "energy_above_hull_meV_per_atom": 20, "magnetic_order": "none"}, "notes_on_the_results": {"notes": ["Of the sites that DFT relaxed, the cheapest is O1.", "Relaxing moves the nearest atoms: 3 Ta by 0.07 Å inwards; 3 O by 0.23 Å inwards.", "The crystal's gap in r²SCAN is 1.40 eV, and the vacancy leaves 2.0 electrons in it, about 0.4 eV above the valence band.", "A learned potential (PET-OMat) gave DFT its first guesses. It finds the crystal itself ready to distort, which may be its own error, so it didn't look for other minima, and one may be lower. Also relaxed: O2, 0.16 eV higher (its largest move is O's 0.30 Å); O4 from the undistorted crystal, 0.41 eV higher (its largest move is Cu's 1.05 Å and its shortest new contact is Cu–Cu at 2.39 Å); O4 from its first guess, 0.45 eV higher (its largest move is Cu's 0.63 Å and its shortest new contact is Cu–Cu at 2.52 Å); O5 from the undistorted crystal, 0.91 eV higher; O5 from its first guess, 0.94 eV higher; O3 from its first guess, 1.69 eV higher; O3 from the undistorted crystal, 1.99 eV higher."]}, "run_times": {"this_property": ["Choice of a supercell: 2 s on 16 vCPUs (AMD EPYC).", "The learned potential PET-OMat, relaxations of a supercell with a vacancy (173 atoms, 5 defect positions): 6.3 min on 16 vCPUs (AMD EPYC).", "r²SCAN relaxation in a fixed cell, 6 runs (4 k-points): from 80 s (174 atoms, 8 steps) to 4.1 min (173 atoms, 13 steps) on 16 vCPUs, summing to 16 min.", "r²SCAN relaxation in a fixed cell, 3 runs (173 atoms, 4 k-points): from 5 s (9 steps) to 7 s (10 steps) on one H100 GPU, summing to 20 s.", "r²SCAN single point, 9 runs: from 21 s (58 atoms, 12 k-points) to 12 min (173 atoms, 4 k-points) on 4 vCPUs, summing to 44 min.", "r²SCAN single point, 5 runs (173 atoms, 4 k-points): from 4 s to 6 s (spin-polarised) on one H100 GPU, summing to 26 s.", "r²SCAN single point, 11 runs: from 21 s (58 atoms, 54 k-points) to 3.9 min (173 atoms, 4 k-points, spin-polarised) on 16 vCPUs, summing to 22 min.", "Together these used 15 vCPU-hours and 45 s of an H100.", "Its runs, timed or not, include those on the perfect crystal, but not any shared ones behind its element's energy."]}}